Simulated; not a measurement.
{"formula": "Zn2Ga3Sn", "space_group": "Cmcm", "property": "orbital make-up of the electronic states", "method": {"name": "r²SCAN, with Löwdin's projections of the states", "program": "our DFT code", "known_error": "In our tests on 61 crystals, our DFT code and VASP agreed within 0.05 eV on a centre and 1 point on a share nine times in ten, but another choice of orbitals often changes a share by 10 to 60% of itself, and typically moves a centre by 0.1 eV, or by 0.3 for an early metal's d and 0.7 for a metal's p."}, "notes": ["Our DFT code projects the states on free atoms' orbitals, made orthogonal by Löwdin's method, and our own script averages over energy, so counts and shares are approximate.", "A shell's centre is the mean energy of the middle 80% of its filled states, over all its element's atoms, and its marks are the means around their 10% and 90% points. Its count includes its share of the bonds, so a formally empty shell has one too.", "In our tests against measurement (in arXiv:1505.05245 and arXiv:2007.11150), r²SCAN put the d states of Zn and Cd 1.6 to 3.2 eV too high.", "Energies are from the Fermi level, and states are counted down to −17 eV. A shell may have gaps between its marks, so its centre is a mean and needn't be a level. Weight in a distant band can pull a mark far out, and the centre too.", "Densities of states are of both spins, and are converged to about 5%, except beside narrow peaks and in dips. Those at the Fermi level are averaged over about 0.1 eV, so beside a steep edge they take in its tail.", "The rest of the states lies in shells that aren't named, such as most elements' outer s, or in no orbital, as between the atoms. Most metals' empty p shells aren't projected on, so their neighbours' counts and shares take in part of that weight.", "These states are calculated without spin–orbit coupling, which would split Sn 5p.", "The remaining notes are on the crystal's structure and ground state.", "r²SCAN puts grey tin, the reference for Sn, about 0.1 eV per atom too far below white tin, the metal (against the real difference in Mehl et al., arXiv:2010.07168). So a metal's formation energy can be about 0.1 eV too high for each Sn atom, as our fit to measured intermetallics also finds, with a wide scatter. That changes its energy above the hull only where elemental Sn is a competing phase."], "values": {"filled_shells": {"Zn 3d": {"electrons_per_atom": 9.9, "centre_eV": -7.93, "lower_mark_eV": -8.3, "upper_mark_eV": -7.5}, "Ga 4s": {"electrons_per_atom": 1.4, "centre_eV": -5.76, "lower_mark_eV": -10.0, "upper_mark_eV": -1.3}, "Ga 4p": {"electrons_per_atom": 2.2, "centre_eV": -4.12, "lower_mark_eV": -9.1, "upper_mark_eV": -0.8}, "Sn 5s": {"electrons_per_atom": 1.6, "centre_eV": -6.69, "lower_mark_eV": -10.2, "upper_mark_eV": -1.9}, "Sn 5p": {"electrons_per_atom": 2.6, "centre_eV": -3.46, "lower_mark_eV": -8.2, "upper_mark_eV": -0.6}}, "states_at_the_fermi_level_per_eV_per_atom": 0.34, "mean_states_per_eV_per_atom_in_ranges_from_the_fermi_level": {"−1.5 to 0 eV": 0.35, "−0.3 to 0 eV": 0.32, "0 to 0.3 eV": 0.34, "0 to 1.5 eV": 0.37}, "shares_at_the_fermi_level_percent": {"Ga 4p": 41, "Sn 5p": 22, "Ga 4s": 16, "Sn 5s": 4, "Zn 3d": 1, "the rest": 16}, "states_at_the_fermi_level_per_eV_per_atom_of_its_element": {"Zn 3d": 0.013, "Ga 4s": 0.11, "Ga 4p": 0.28, "Sn 5s": 0.081, "Sn 5p": 0.44}}, "structure": {"cell": {"a": 9.251, "b": 8.968, "c": 5.35}, "sites": [["Zn", "8e", 0.2611, 0, 0], ["Ga", "4c", 0, 0.0233, 0.25], ["Ga", "8g", 0.15, 0.7426, 0.25], ["Sn", "4c", 0, 0.3405, 0.25]], "relaxed_in": "r²SCAN", "starting_structure": "a calculated one from the Alexandria database"}, "ground_state": {"method": "r²SCAN", "program": "our DFT code", "energy_above_hull_meV_per_atom": 126, "magnetic_order": "none"}, "notes_on_the_results": {"notes": ["Within 1.5 eV of the Fermi level the density of states, per eV and atom and averaged over about 0.1 eV, is highest (0.40) at the upper end of that range. Within 1.5 eV of the Fermi level it is lowest (0.32) at −0.20 eV."]}, "run_times": {"this_property": ["Our DFT code, r²SCAN single point with density of states (12 atoms, 252 k-points, 1,200-point k-mesh for the density of states): 16 s on 16 vCPUs (AMD EPYC)."]}}